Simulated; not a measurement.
{"step": "H in the O vacancy → the vacancy + H on a nearby anion, in a cell of charge +1", "site": "a vacancy of O", "place": "5.0 Å into the amorphous Al₂O₃ from interface 1, β-Ga₂O₃(-201) under amorphous Al₂O₃", "stack": "amorphous Al₂O₃ on β-Ga₂O₃(-201)", "series": ["the reactions of one O vacancy (at O270, a vacancy of O) in a stack of amorphous Al₂O₃ on β-Ga₂O₃(-201), by the reagent", "the step H in the O vacancy → the vacancy + H on a nearby anion, in a cell of charge +1, at the O vacancy of amorphous Al₂O₃ in a stack of amorphous Al₂O₃ on β-Ga₂O₃(-201), by its depth at interface 1, β-Ga₂O₃(-201) under amorphous Al₂O₃"], "model": "The clean cell has 270 atoms and is 10.6 × 10.6 Å in the plane. It repeats 14 Å of β-Ga₂O₃ and 11 Å of amorphous Al₂O₃, with no vacuum. The periodic stack has 14 Å of β-Ga₂O₃(-201), at its own lattice, and 11 Å of amorphous Al₂O₃, with two abrupt interfaces and no hydrogen. The glass was melted and quenched between the crystal's faces, with springs to keep the crystal whole, on the learned potential NEP89, and then annealed on the learned potential PET-MAD, while a restraint kept the layers from polarising along the normal. This one was chosen from 8 that r²SCAN relaxed, by their energies, gaps, built-in fields and odd coordinations. r²SCAN aged it by keeping whichever of 350 local disturbances lowered it, and relaxed its atoms and its period. It keeps a mean in-plane tension of 4 GPa, the interfaces' own included. It is one model of many possible local structures. The Al₂O₃ has partly ordered, following the crystal, with its O in five planes, so it is no true glass, though its band edges are taken as the glass's.", "method": "Plane-wave PAW DFT in our DFT code, with waves that fade out about a cutoff of 510 eV and end at 561, the one k-point (¼, ¼, ¼) and 0.01 eV of Gaussian smearing. A model of springs sketched routes for this step, with its possible partners and the sides from which they meet. A learned potential followed those, and proposed 4 routes. The meta-GGA r²SCAN took a single point at each one's top, and relaxed the ends of each, with all atoms free in a fixed lattice. It ran a climbing-image nudged elastic band of five inner images on 2 of them, and the one with about the lowest top is given, with a preference for the named bonds and for low ends. The screened hybrid HSE06 then relaxed that route's ends and band again. The values in the double range-separated hybrid HISS are single points on HSE06's structures. A charge's periodic images are removed by this study's own solution of Komsa and Pasquarello's model for layered dielectrics. A band edge is the bulk's in the same functional, lined up by the potential in its layer. Every functional's start, top and end were solved with a search for lower electronic states. This is one step at one site of one model, and another mechanism can be lower. The energies have no vibrations, tunnelling or temperature.", "known_errors": "Against 10 measured activation energies of H₂'s reaction with dangling bonds and of the H's loss, with zero-point terms, HSE06 was 0.35 eV off on average (16% of their size). That missed our marks, but beat predicting no change between like cases. The others' mean misses were: HISS 0.36 eV (17%), r²SCAN 0.39 eV (18%). At the Si and Ge of a channel, its barriers counted from H₂ in the gas were on average 0.33 eV too low (21%), and its energies to free an H atom 0.48 eV too high (18%). Some of the measured barriers count from H₂ dissolved in the oxide, which could move that first error by 0.1 eV (6%) either way. Those are all in Si, SiGe, SiC or SiO₂, and no other material's, passivant's or step's energy was checked. In 162 cases drawn at random, a wider search from another seed found a top over 0.1 eV lower in r²SCAN for 11, by up to 1.05 eV (65% of its barrier). In 124 cases, VASP's r²SCAN barrier on the same structures differed by 0.01 eV on average (0.9%).", "notes": ["In r²SCAN another route's start, with the reactants placed otherwise, lies 0.35 eV under this one's, so the barrier from there is that much higher.", "The two paths differ in whether Al181–O250 changes, so some of the functionals' spread may come from that."], "conventions": "The reaction energy is the end's less the start's. Each is this route's own local minimum, with the reactants or the products side by side, and their lowest form can lie well under it. Atoms keep their numbers in the clean stack, but for added ones and the site's own H, which follow those, and z runs across the layers. Each near atom is given in one periodic image, so a bond may cross the cell's edge. An IAO charge is an atom's charge in our DFT code's intrinsic atomic orbitals. This thin cell's gap is wider than the bulk's, so it can hold a carrier on atoms that it would leave in a thick layer.", "bonds_in_HSE06": {"broken": ["Al163–H271", "Al166–H271", "Al181–O250"], "formed": ["O250–H271"]}, "barrier_eV": {"HSE06": 2.68, "HISS": 2.91, "r²SCAN": 2.71}, "reverse_barrier_eV": {"HSE06": 0.65, "HISS": 0.73, "r²SCAN": 0.51}, "reaction_energy_eV": {"HSE06": 2.03, "HISS": 2.18, "r²SCAN": 2.21}, "agreement_of_the_functionals": {"spread_of_the_barrier": "0.23 eV, or 9% of HSE06's barrier", "all_give_the_reaction_energy_one_sign": true}, "paths": {"HSE06": {"distance_along_it_angstrom": [0.0, 0.44, 0.94, 1.49, 2.01, 2.52, 3.1], "uncorrected_energy_eV": [0.0, 0.12, 0.6, 1.59, 2.68, 2.2, 2.04], "lengths_angstrom": {"Al163–H271": [1.75, 1.72, 1.65, 1.64, 1.9, 2.2, 2.39], "Al166–H271": [1.69, 1.67, 1.64, 1.65, 1.71, 2.02, 2.23], "Al181–O250": [1.95, 1.95, 1.96, 1.99, 2.05, 2.11, 2.3], "O250–H271": [2.57, 2.44, 2.17, 1.78, 1.23, 0.98, 0.97]}}, "r²SCAN": {"distance_along_it_angstrom": [0.0, 0.47, 1.0, 1.5, 2.06, 2.55, 3.06], "uncorrected_energy_eV": [0.0, 0.14, 0.68, 1.61, 2.72, 2.36, 2.22], "lengths_angstrom": {"Al163–H271": [1.75, 1.71, 1.64, 1.63, 1.9, 2.19, 2.37], "Al166–H271": [1.69, 1.66, 1.64, 1.65, 1.72, 2.01, 2.24], "O250–H271": [2.56, 2.43, 2.14, 1.79, 1.22, 0.98, 0.97]}}}, "hydrogen's_vibrations_in_r²SCAN": {"moving_atoms_with_all_others_held": ["H271"], "harmonic_modes_per_cm": {"start": [900, 1190, 1679], "top": ["1084i", 979, 1772], "end": [750, 967, 3473]}, "zero_point_energy_to_add_eV": {"barrier": {"H": -0.063, "D": -0.045}, "reverse_barrier": {"H": -0.151, "D": -0.107}, "reaction_energy": {"H": 0.088, "D": 0.062}}}, "rates": {"about": "Estimates as (kT/h) exp(−barrier/kT), with any zero-point term above, and with no entropy or tunnelling. They are for atoms that already lie as at that end, so the supply of a reactant isn't in them. A barrier under 0.15 eV has none, nor has a path with no top between its ends, or an end that is held or that lies over a dip. The isotope ratio is from the harmonic partition functions of the modes above. An error of 0.1 eV is a factor of 18 at 125 °C, and of 6 at 400 °C.", "forward at 125 °C": {"log10_per_second": {"HSE06": -20.2, "HISS": -23.1, "r²SCAN": -20.6}, "spread_in_decades": 2.9, "rate_over_that_with_D_for_every_moving_H": 1.8}, "forward at 400 °C": {"log10_per_second": {"HSE06": -6.4, "HISS": -8.2, "r²SCAN": -6.7}, "spread_in_decades": 1.8, "rate_over_that_with_D_for_every_moving_H": 1.5}, "reverse at 125 °C": {"log10_per_second": {"HSE06": 6.6, "HISS": 5.6, "r²SCAN": 8.4}, "spread_in_decades": 2.8, "rate_over_that_with_D_for_every_moving_H": 3.9}, "reverse at 400 °C": {"log10_per_second": {"HSE06": 9.4, "HISS": 8.8, "r²SCAN": 10.5}, "spread_in_decades": 1.7, "rate_over_that_with_D_for_every_moving_H": 2.4}}, "electrons_in_HSE06": {"gap of β-Ga₂O₃, eV": 4.19, "start": {"iao_charges": {"H271": -0.24, "Al166": 1.26, "Al163": 1.27, "Al162": 1.38, "O250": -0.88}, "localised orbitals over the valence edge of β-Ga₂O₃": [{"eV": 7.0, "spin": "both", "filling": 0.0, "largest_shares": {"H271": 0.1, "Al163": 0.06, "Al162": 0.04, "Al166": 0.03}}]}, "top": {"iao_charges": {"H271": 0.19, "Al166": 1.1, "Al163": 0.99, "Al162": 1.35, "O250": -0.8}, "localised orbitals over the valence edge of β-Ga₂O₃": [{"eV": 1.74, "spin": "both", "filling": 1.0, "largest_shares": {"H271": 0.21, "O250": 0.18, "Al166": 0.15, "Al163": 0.15}}, {"eV": 6.17, "spin": "both", "filling": 0.0, "largest_shares": {"H271": 0.1, "Al166": 0.09, "O250": 0.04, "Al163": 0.04}}]}, "end": {"iao_charges": {"H271": 0.38, "Al166": 0.92, "Al163": 0.94, "Al162": 1.34, "O250": -0.71}, "localised orbitals over the valence edge of β-Ga₂O₃": [{"eV": 1.99, "spin": "both", "filling": 1.0, "largest_shares": {"Al166": 0.32, "Al163": 0.25, "O202": 0.07, "O231": 0.06}}]}}, "ends_in_HSE06": {"start": [{"atom": "H271", "bonds_angstrom": {"Al166": 1.689, "Al163": 1.749}, "bond_angles_degrees": [108.7]}, {"atom": "Al166", "bonds_angstrom": {"H271": 1.689, "O250": 1.728, "O205": 1.734, "O202": 1.782}, "bond_angles_degrees": [91.9, 97.6, 111.6, 112.0, 114.1, 124.1]}, {"atom": "Al163", "bonds_angstrom": {"H271": 1.749, "O260": 1.756, "O246": 1.757, "O231": 1.763}, "bond_angles_degrees": [86.7, 98.5, 103.8, 107.2, 128.0, 128.4]}, {"atom": "Al162", "bonds_angstrom": {"O262": 1.791, "O211": 1.794, "O230": 1.816, "O231": 1.88}, "bond_angles_degrees": [87.0, 91.5, 97.2, 108.6, 135.0, 147.4]}, {"atom": "O250", "bonds_angstrom": {"Al166": 1.728, "Al181": 1.95, "Al191": 1.968}, "bond_angles_degrees": [112.9, 119.4, 120.0]}], "end": [{"atom": "H271", "bonds_angstrom": {"O250": 0.97}}, {"atom": "Al166", "bonds_angstrom": {"O205": 1.769, "O202": 1.823, "O250": 1.909, "Al163": 2.543}, "bond_angles_degrees": [80.3, 85.0, 99.9, 106.3, 111.2, 160.5]}, {"atom": "Al163", "bonds_angstrom": {"O260": 1.759, "O231": 1.776, "O246": 1.823, "Al166": 2.543}, "bond_angles_degrees": [96.2, 101.9, 107.5, 111.0, 120.1, 120.2]}, {"atom": "Al162", "bonds_angstrom": {"O211": 1.805, "O262": 1.808, "O230": 1.821, "O231": 1.884}, "bond_angles_degrees": [87.5, 89.2, 95.2, 112.2, 128.4, 150.7]}, {"atom": "O250", "bonds_angstrom": {"H271": 0.97, "Al166": 1.909, "Al191": 1.992}, "bond_angles_degrees": [94.6, 96.1, 125.5]}]}, "near_atoms_in_HSE06_angstrom": {"start": {"H271": [-0.66, -0.16, 1.54], "O250": [0.98, -0.42, -0.42], "Al166": [0.99, -0.43, 1.31], "Al163": [-1.1, 1.34, 0.76], "O231": [-2.34, 0.41, -0.1], "Al181": [0.21, -1.93, -1.39], "O246": [-0.05, 2.59, 0.11], "O202": [1.4, 1.17, 1.97], "O253": [-0.89, -0.8, -2.52], "O211": [-1.46, -2.41, -0.51], "Al191": [2.5, 0.55, -1.19], "Al162": [-2.72, -1.39, 0.27], "O256": [1.35, 1.34, -2.49], "Al161": [-0.28, 0.82, -3.0], "O221": [-1.38, 1.98, -2.2], "O205": [1.64, -1.72, 2.27], "O200": [2.69, 2.15, -0.26], "O240": [1.89, -1.73, -2.36], "O210": [1.27, -3.27, -0.47], "O260": [-1.89, 2.12, 2.12], "O263": [3.71, -0.47, -0.17], "O230": [-2.87, -2.7, 1.52], "O258": [-0.18, 0.6, 4.21], "Al195": [1.51, 1.21, 3.73], "Al177": [3.09, -1.56, 3.27]}, "top, those over 0.1 Å from the start": {"H271": [0.0, 0.0, 0.0], "Al166": [0.89, -0.39, 1.4], "O231": [-2.45, 0.46, -0.06], "Al181": [0.19, -2.03, -1.45]}, "end, those over 0.1 Å from the start": {"H271": [0.47, 0.38, -0.61], "O250": [1.11, -0.32, -0.39], "Al166": [0.7, -0.39, 1.47], "Al163": [-1.16, 1.24, 0.89], "Al181": [0.15, -2.09, -1.5], "Al191": [2.67, 0.63, -1.19]}}, "other_routes_in_r²SCAN": ["Its top lies 0.00 eV over the given one's."], "run_times": ["r²SCAN relaxation in our DFT code (270 atoms): 60 s on 16 vCPUs (AMD EPYC).", "r²SCAN single point with a search for lower states in our DFT code, 4 runs (270 atoms): 108 to 239 s each on 16 vCPUs (AMD EPYC, Intel Xeon).", "sketches of the reaction's routes from a model of springs: 3 s on 2 vCPUs (AMD EPYC).", "searches for saddles and their ends with a learned potential, and not DFT (270 atoms): 55 s on one shared H100.", "r²SCAN single point in our DFT code, 4 runs (270 atoms): 54 to 76 s each on 16 vCPUs (Intel Xeon).", "r²SCAN relaxation of a reaction's end in our DFT code, 8 runs (270 atoms): 56 to 156 s each on 16 vCPUs (AMD EPYC, Intel Xeon).", "r²SCAN elastic band in our DFT code, 2 runs (270 atoms): 546 to 634 s each on 16 vCPUs (AMD EPYC, Intel Xeon).", "HSE06 relaxation in our DFT code (270 atoms): 278 s on 16 vCPUs (AMD EPYC).", "HSE06 single point with a search for lower states in our DFT code, 4 runs (270 atoms): 558 to 1,256 s each on 32 vCPUs (AMD EPYC, Intel Xeon).", "HSE06 relaxation of a reaction's end in our DFT code, 2 runs (270 atoms): 278 to 370 s each on 16 vCPUs (AMD EPYC).", "HSE06 elastic band in our DFT code (270 atoms): 5,195 s on 32 vCPUs (AMD EPYC 9755).", "HISS single point with a search for lower states in our DFT code, 4 runs (270 atoms): 734 to 1,349 s each on 32 vCPUs (AMD EPYC, Intel Xeon).", "r²SCAN displacements of hydrogen in our DFT code, 3 runs (270 atoms): 141 to 152 s each on 16 vCPUs (AMD EPYC)."]}